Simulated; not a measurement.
{"formula": "Li4SrCu3F12", "space_group": "Im-3", "property": "relaxed structure and formation energy", "method": {"name": "r²SCAN", "program": "dft", "known_error": "On oxides and halides in our tests, it missed measured formation enthalpies by 0.07 eV per atom and volumes by 1% on average. Its competing phases and elements may have used any of our builds. Put on one zero, their energies agreed within 0.13 meV per atom in nine of ten, but about one magnetic run in fifty ended in another state."}, "notes": ["A learned potential took the relaxation's first steps, and DFT finished it. No distortion of lower symmetry was looked for, except any that an order of spins or orbitals brings, so the crystal may be unstable against one.", "The hull is built from a list of measured and predicted phases of these elements, in the same method. Most of those were relaxed by a learned potential and then loosely by DFT, which in a few left the potential's cell as it was.", "In our tests the cohesive energies of 22 transition metals missed by 0.4 eV per atom on average, and a compound carries its elements' errors in proportion.", "The formation energy is relative to bcc Li, fcc Sr (ferromagnetic in r²SCAN, unlike the real metal; the moments lower that metal by about 8 meV per Sr atom), fcc Cu and F₂ molecules.", "Our list of phases has no other structure of this formula, so none was compared.", "r²SCAN can choose the wrong magnetic order, or give one to a crystal that really has none."], "caution": "Some of these results are doubtful; see the notes after them.", "values": {"formation_energy_eV_per_atom": -2.749, "energy_above_hull_meV_per_atom": 0, "cohesive_energy_eV_per_atom": 4.27, "band_gap_eV": 2.38, "gap_is_direct": false, "least_direct_gap_eV": 2.4, "density_g_per_cm3": 4.36, "volume_Å3_per_atom": 10.17, "magnetic_order": "ferromagnetic", "kind_of_order_is_decided_in_this_method": false, "net_moment_μB_per_formula_unit": 3.0, "dimensions_of_bonding": 3, "is_polar": false, "nearest_neighbours_Å": {"Cu–F": 1.9, "Li–F": 1.99, "Sr–F": 2.64}, "neighbours": {"Li": "6 F at 1.99 Å [LiF₆ octahedron]", "Sr": "12 F at 2.64 Å [SrF₁₂ icosahedron]", "Cu": "4 F at 1.90 Å [CuF₄ square, angles 85 to 95°]", "F": "1 Cu at 1.90 Å, 2 Li at 1.99 Å and 1 Sr at 2.64 Å"}, "shortest_distances_of_other_pairs_Å": {"Li–Sr": 3.21, "Li–Cu": 3.21, "Li–Li": 3.7, "Sr–Cu": 3.7, "Cu–Cu": 3.7}, "lowest_mixture_of_other_formulas": [{"formula": "LiF", "space_group": "Fm-3m", "share_of_atoms": 0.4, "formation_energy_eV_per_atom": -3.171, "structure_is_from": "the Materials Project"}, {"formula": "CuF2", "space_group": "P2_1/c", "share_of_atoms": 0.3, "formation_energy_eV_per_atom": -1.833, "structure_is_from": "the Materials Project"}, {"formula": "SrCuF4", "space_group": "I4/mcm", "share_of_atoms": 0.3, "formation_energy_eV_per_atom": -3.055, "structure_is_from": "the Materials Project"}], "energy_above_that_mixture_meV_per_atom": -14}, "structure": {"cell": {"a": 7.409}, "sites": [["Li", "8c", 0.25, 0.25, 0.25], ["Sr", "2a", 0, 0, 0], ["Cu", "6b", 0, 0.5, 0.5], ["F", "24g", 0, 0.1732, 0.3106]], "relaxed_in": "r²SCAN", "before_relaxation": {"source": "a calculated one from the Alexandria database", "space_group": "Im-3", "cell": {"a": 7.559}, "sites": [["Li", "8c", 0.25, 0.25, 0.25], ["Sr", "2a", 0, 0, 0], ["Cu", "6b", 0, 0.5, 0.5], ["F", "24g", 0, 0.1707, 0.3105]]}}, "notes_on_the_results": {"notes": ["The lowest orders that were compared lie within 1 meV per magnetic atom of each other, so in this method the crystal would order only below about 10 K, if at all, unless other pairs of spins couple more strongly.", "Through its 6 F, Li shares faces with 2 Sr, and corners with 6 Li (Li–F–Li 137°) and 6 Cu. Through its 12 F, Sr shares faces with 8 Li, and edges with 6 Cu. Through its 4 F, Cu shares edges with 2 Sr, and corners with 8 Li.", "The relaxed crystal is itself among the listed phases, one from Alexandria.", "The magnetic order is undecided, since the lowest states are too close to rank with confidence.", "The band gap is indirect, from Γ to H. Both edges of the gap belong to the minority spin. The least direct gap within one spin lies at a point near k = (0.25, 0, 0.08). Here k is in the reciprocal axes of the conventional cell.", "Without a U, the gap in r²SCAN of a compound with moments on an open d shell can be several times too narrow."]}, "run_times": {"relaxation_and_ground_state": ["The learned potential PET-MAD, first guess at the structure, which DFT may not use (20 atoms): 13 s on 4 vCPUs (AMD EPYC).", "r²SCAN single point, 8 runs: from 4 s (20 atoms, 3×3×3 k-mesh, light settings) to 14 s (20 atoms, 6×6×6 k-mesh, spin-polarised) on 4 vCPUs, summing to 80 s.", "r²SCAN single point, 2 runs (spin-polarised): 14 s (40 atoms, 108 k-points) and 20 s (20 atoms, 6×6×6 k-mesh) on 16 vCPUs (Intel Xeon).", "r²SCAN relaxation (20 atoms, 4×4×4 k-mesh, spin-polarised, 6 steps): 9 s on 16 vCPUs (Intel Xeon).", "r²SCAN single point with band energies, 2 runs (20 atoms, 6×6×6 k-mesh, spin-polarised): 7 s (bands at 24 k-points) and 14 s (bands at 16 k-points) on 16 vCPUs.", "Together these used 23 vCPU-minutes."]}}